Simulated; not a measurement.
{"formula": "FeAgZn2", "space_group": "P4/mmm", "property": "orbital make-up of the electronic states", "method": {"name": "r²SCAN, with Löwdin's projections of the states", "program": "our DFT code", "known_error": "In our tests on 61 crystals, our DFT code and VASP agreed within 0.05 eV on a centre and 1 point on a share nine times in ten, but another choice of orbitals often changes a share by 10 to 60% of itself, and typically moves a centre by 0.1 eV, or by 0.3 for an early metal's d and 0.7 for a metal's p."}, "notes": ["Our DFT code projects the states on free atoms' orbitals, made orthogonal by Löwdin's method, and our own script averages over energy, so counts and shares are approximate.", "A shell's centre is the mean energy of the middle 80% of its filled states, over all its element's atoms, and its marks are the means around their 10% and 90% points. Its count includes its share of the bonds, so a formally empty shell has one too.", "In our tests against measurement (in arXiv:1505.05245 and arXiv:2007.11150), r²SCAN put the d states of Zn and Cd 1.6 to 3.2 eV too high.", "Energies are from the Fermi level, and states are counted down to −12 eV, or −17 for Zn 3d. A shell may have gaps between its marks, so its centre is a mean and needn't be a level. Weight in a distant band can pull a mark far out, and the centre too.", "Densities of states are of both spins, and are converged to about 5%, except beside narrow peaks and in dips. Those at the Fermi level are averaged over about 0.1 eV, so beside a steep edge they take in its tail.", "The remaining notes are on the crystal's structure and ground state.", "r²SCAN puts the magnetic metals Cr, Fe and Co too low in energy beside many of their compounds, so one that has been made can seem unstable, most of all where that element is among its competing phases.", "r²SCAN can give a metal moments that are too large, or that the real one lacks, and can choose the wrong order."], "caution": "Some of these results are doubtful; see the notes after them.", "structure": {"cell": {"a": 2.707, "c": 7.708}, "sites": [["Fe", "1a", 0, 0, 0], ["Ag", "1b", 0, 0, 0.5], ["Zn", "2h", 0.5, 0.5, 0.232]], "relaxed_in": "r²SCAN", "starting_structure": "a calculated one from the Alexandria database"}, "values": {"filled_shells": {"Fe 3d": {"electrons_per_atom": 6.9, "centre_eV": -2.75, "lower_mark_eV": -4.5, "upper_mark_eV": -0.8}, "Ag 4d": {"electrons_per_atom": 9.9, "centre_eV": -5.39, "lower_mark_eV": -7.0, "upper_mark_eV": -4.1}, "Zn 3d": {"electrons_per_atom": 10.0, "centre_eV": -7.68, "lower_mark_eV": -8.1, "upper_mark_eV": -7.0}}, "states_at_the_fermi_level_per_eV_per_atom": 0.4, "mean_states_per_eV_per_atom_in_ranges_from_the_fermi_level": {"−1.5 to 0 eV": 0.47, "−0.3 to 0 eV": 0.43, "0 to 0.3 eV": 0.43, "0 to 1.5 eV": 0.45}, "shares_at_the_fermi_level_percent": {"Fe 3d": 49, "Ag 4d": 2, "Zn 3d": 1, "the rest": 48}, "states_at_the_fermi_level_per_eV_per_atom_of_its_element": {"Fe 3d": 0.78, "Ag 4d": 0.035, "Zn 3d": 0.008}}, "ground_state": {"method": "r²SCAN", "program": "our DFT code", "energy_above_hull_meV_per_atom": 52, "magnetic_order": "antiferromagnetic"}, "notes_on_the_results": {"notes": ["Within 1.5 eV of the Fermi level the density of states, per eV and atom and averaged over about 0.1 eV, is highest (0.65) at +1.45 eV. Within 1.5 eV of the Fermi level it is lowest (0.32) at +0.55 eV.", "The rest of the states lies in shells that aren't named, such as most elements' outer s, or in no orbital, as between the atoms. At the Fermi level it is so large that the named shells are a poor description. Most metals' empty p shells aren't projected on, so their neighbours' counts and shares take in part of that weight."]}, "run_times": {"this_property": ["Our DFT code, r²SCAN single point with density of states (8 atoms, 507 k-points, 2,880-point k-mesh for the density of states, spin-polarised): 17 s on 16 vCPUs (AMD EPYC)."]}}